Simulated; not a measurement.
{"formula": "Zr2ZnSb3", "space_group": "P-4m2", "property": "plasma frequency and Fermi velocity", "method": {"name": "r²SCAN", "program": "The DFT code and BoltzTraP2 26.3.1", "known_error": "In our tests on 28 metals, its plasma frequencies missed the measured ones by 13% in the median and were mostly too high, most of all in the magnets Fe and FeSn, at 1.7 and 2.6 times the measured."}, "notes": ["BoltzTraP2 interpolated the bands from 360 irreducible k-points. The sums over the Fermi surface are at 300 K, without spin–orbit coupling. The plasma frequency is Drude's, unscreened. All electrons are taken to have one mean free path λ, which isn't calculated. Correlations that make electrons heavier are left out."], "values": {"plasma_frequency_eV": 3.65, "rms_fermi_velocity_1e5_m_per_s": 5.06, "resistivity_times_mean_free_path_1e-16_ohm_m2": 20.3, "lowest_plasma_frequency_eV": 2.39, "highest_plasma_frequency_eV": 4.15, "resistivity_times_mean_free_path_along_best_axis_1e-16_ohm_m2": 16.3, "resistivity_times_mean_free_path_along_worst_axis_1e-16_ohm_m2": 39.1}, "structure": {"cell": {"a": 3.957, "c": 8.654}, "sites": [["Zr", "2g", 0, 0.5, 0.2661], ["Zn", "1a", 0, 0, 0], ["Sb", "1b", 0.5, 0.5, 0], ["Sb", "2g", 0, 0.5, 0.6254]], "relaxed_in": "r²SCAN", "starting_structure": "a calculated one, made by putting other elements into a structure from the Materials Project or the Crystallography Open Database and relaxing it with the learned potential PET-OMat"}, "ground_state": {"method": "r²SCAN", "program": "dft", "energy_above_hull_meV_per_atom": 5, "magnetic_order": "none"}, "notes_on_the_results": {"notes": ["The plasma frequency is 4.15 eV in the ab plane and 2.39 along c, with a root mean square of 3.65. On their own k-mesh, these sums have 0.45 states per eV and atom at the Fermi level.", "The resistivity times λ is 16.3 × 10⁻¹⁶ Ω m² in the ab plane and 39.1 along c, with a harmonic mean of 20.3."]}, "run_times": {"this_property": ["r²SCAN single point with band energies, 2 runs (6 atoms, 300 k-points): 15 s (bands at 72 k-points) and 23 s (bands at 147 k-points) on 4 vCPUs (AMD EPYC).", "r²SCAN single point with band energies, 3 runs (6 atoms, 300 k-points): from 12 s (bands at 360 k-points) to 17 s (bands at 320 k-points) on 16 vCPUs (AMD EPYC), summing to 43 s.", "BoltzTraP2, band interpolation and Boltzmann transport, 3 runs (6 atoms, 4 bands): from 4 s (72 irreducible k-points) to 4 s (360 irreducible k-points) on 4 vCPUs (AMD EPYC), summing to 12 s.", "Together these used 15 vCPU-minutes."]}}